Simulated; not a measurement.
{"property": "XPS core-level shifts at a defect", "host": "zinc-blende ZnSe", "formula": "ZnSe", "space_group": "F-43m", "defect": "In on a site of Zn next to a vacancy of Se", "symbol": "In_Zn–v_Se(+1)", "charge": 1, "series": ["Core-level shifts of In in zinc-blende ZnSe", "Core-level shifts of the host's atoms around a guest on a site of Zn next to a vacancy of Se in zinc-blende ZnSe"], "method": "Every value is calculated by DFT, and not measured, in the plane-wave PAW program VASP 6.6.1. The cell has 216 sites, on a lattice from r²SCAN in our DFT code, with one mean-value k-point, a cutoff of 320 eV, a finer grid for the density than usual and the PAW files In_d, Se_GW and Zn. The start is the lowest state of this charge in an earlier search of many sites, shapes and spins, in r²SCAN and HSE06. Its relaxation is in the meta-GGA r²SCAN, as a closed shell. That state's bonds, charges and core levels are used to choose at most three atoms, within 5.5 Å of the defect. On that structure, r²SCAN, the screened hybrid HSE06 and the GGA PBEsol give each one's binding energy as the difference of two total energies (ΔSCF), without and with a whole core hole. Its electron leaves the cell, the valence electrons relax, and the atoms and the other core electrons are held. The hole has no spin, and there is no spin–orbit coupling. Such an energy holds a constant of the PAW file, so only its shift is given, from a reference in the same supercell. Our own code aligns each cell with the perfect one by its far atoms' core levels, and takes out the potential of a charged defect's images, as Kumagai and Oba's point charges (Phys. Rev. B 89, 195205) in the crystal's calculated static permittivity. Bader charges are from critic2, with the smooth valence density summed in the whole density's basins, so they can differ from all-electron ones. The warm-ups start from neutral atoms' density, which in a charged cell draws a harmless warning from VASP's mixer (BRMIX).", "definitions": "A positive shift is to a higher binding energy. It's that between two peaks of one sample, with one Fermi level, in the limit of few defects. A defect that moves the Fermi level also moves all the peaks together, which isn't counted. A charged defect's own potential is counted, with no screening by free carriers or by a nearby defect of the other sign. The initial-state part is from the Kohn–Sham core level in the ground state, and the screening part is the rest, which is negative where the electrons screen the hole better than at the reference. The final state is the one that an SCF with a closed shell reached, and there are no satellites, widths or intensities. Few atoms lie beside a dilute defect, so a shift doesn't show that its peak could be seen. A small v is a vacancy.", "lab_check": "This method missed its lab check, whose mark was a mean miss of 25%. On 36 shifts of a host's atom with one or two known bonds changed, r²SCAN's mean miss was 0.63 eV, or 56% of the measured shifts' mean size (59% in HSE06 and 52% in PBEsol). Of the 34 that were measured at 0.3 eV or more, it gave 33 the right sign and 1 almost no shift, but it gave the smaller shift of Si–H in silicon the wrong sign. All are lines of O, C, Si, Ge or As, so no metal's line was checked, and none was measured at a lone defect in a bulk crystal. They are of the same bond at a surface, at an interface or in a film, where its strain, screening and charge differ. Our shift was too large in 13 of the 14 where our defect was charged (mostly O–H), and too small in 15 of the 22 where it was neutral. On 6 shifts between two forms of a guest, mostly in heavily doped or implanted samples, r²SCAN's mean miss was 2.55 eV (89%), with every sign right. Most of that miss is from two shifts in SiO₂ between forms of opposite charge, which it made about 2.5 times too large.", "known_error": "In our tests in r²SCAN, a cell about twice as large moved 35 shifts at 16 charged defects by a mean 0.02 eV (1.5% of their mean size) and at most 0.08, and 12 shifts at 6 neutral ones by a mean 0.04 eV (6%) and at most 0.15, at a deep defect in silicon. A cutoff of 600 eV with harder PAW files for the light elements moved 20 shifts by a mean 0.01 eV (0.7%). Like atoms' core levels in the perfect cells differ by up to 0.04 eV, and mostly by under 0.01, so a shift of under 0.1 eV means little. Searching 61 defects again, with three times the random moves, found a lower state at 7 of their 183 stable charges (4%).", "lines": [{"line": "In 3d", "atom": "In1", "which": "the defect's own In", "neighbours_in_r²SCAN": "3 Se at 2.83 to 2.84 Å and 3 Zn at 3.55 to 3.62 Å", "Bader_charge_in_r²SCAN_e": 0.54, "against": "the line of In_Zn(+1) in the same crystal", "shift_eV": {"r²SCAN": -0.74, "HSE06": -0.73, "PBEsol": -0.69}, "agreement_between_methods": "The three methods agree on the sign. They span 0.05 eV, or 7% of their mean size.", "parts_in_r²SCAN_eV": {"initial_state": -0.8, "screening": 0.06}, "alignment_and_images_included_in_r²SCAN_eV": -0.05, "reference_sites_in_r²SCAN": [{"neighbours": "4 Se at 2.59 Å", "Bader_charge_e": 1.12}]}, {"line": "Se 3d", "atom": "Se7", "which": "the Se whose bonds the defect changes most, or one of several such, which is on or near a site of its own, 2.8 Å from the nearest part of the defect", "neighbours_in_r²SCAN": "3 Zn at 2.43 to 2.47 Å and 1 In at 2.84 Å", "Bader_charge_in_r²SCAN_e": -0.82, "against": "the line of Se in the perfect crystal", "shift_eV": {"r²SCAN": 0.05, "HSE06": 0.05, "PBEsol": 0.05}, "agreement_between_methods": "The three methods agree that it's within 0.1 eV of zero. They span 0.00 eV.", "parts_in_r²SCAN_eV": {"initial_state": 0.14, "screening": -0.09}, "alignment_and_images_included_in_r²SCAN_eV": 0.23, "reference_sites_in_r²SCAN": [{"neighbours": "4 Zn at 2.45 Å", "Bader_charge_e": -0.8}]}, {"line": "Zn 2p", "atom": "Zn5", "which": "the Zn whose bonds the defect changes most, or one of several such, which is on or near a site of its own, 2.8 Å from the nearest part of the defect", "neighbours_in_r²SCAN": "3 Se at 2.38 to 2.39 Å", "Bader_charge_in_r²SCAN_e": 0.75, "against": "the line of Zn in the perfect crystal", "shift_eV": {"r²SCAN": 0.77, "HSE06": 0.81, "PBEsol": 0.71}, "agreement_between_methods": "The three methods agree on the sign. They span 0.10 eV, or 13% of their mean size.", "parts_in_r²SCAN_eV": {"initial_state": 0.79, "screening": -0.02}, "alignment_and_images_included_in_r²SCAN_eV": 0.23, "reference_sites_in_r²SCAN": [{"neighbours": "4 Se at 2.45 Å", "Bader_charge_e": 0.8}]}], "structure_in_r²SCAN": {"shape": "One In lies 0.94 Å from a 4-fold site of Zn, with 3 Se at 2.83 to 2.84 Å and 3 Zn at 3.55 to 3.62 Å. A 4-fold site of Se is empty, 1.51 Å from the In.", "largest_force_eV_per_Å": 0.02, "triplet_above_the_closed_shell_at_this_structure_and_k_point_eV": 2.39, "nearest_and_most_shifted_atoms": {"columns": "atom, x, y and z (Å from the defect's middle), Bader charge (e), and initial-state shift (eV; In 3d, Se 3d and Zn 2p) from its own site in the perfect crystal, or for one of the defect's own atoms from its reference", "rows": ["In1 -0.435 -0.443 -0.430 +0.54 -0.80", "Zn2 2.022 -1.198 2.018 +0.74 +0.77", "Zn3 -1.214 2.042 2.034 +0.74 +0.77", "Se4 -2.350 -2.346 0.419 -0.82 +0.13", "Zn5 2.059 2.062 -1.231 +0.75 +0.79", "Se6 0.424 -2.340 -2.350 -0.82 +0.14", "Se7 -2.341 0.425 -2.346 -0.82 +0.14", "Se8 3.250 0.454 3.247 -0.79 +0.49", "Se9 0.451 3.262 3.250 -0.79 +0.48", "Se10 3.261 3.268 0.447 -0.79 +0.49", "Se11 -2.420 3.283 0.392 -0.79 +0.44", "Se12 3.276 -2.411 0.390 -0.79 +0.45", "Se13 0.398 3.283 -2.425 -0.79 +0.45", "Se14 0.397 -2.414 3.271 -0.79 +0.44", "Se15 3.280 0.401 -2.426 -0.79 +0.45", "Se16 -2.422 0.402 3.274 -0.79 +0.43"]}, "references": {"In_Zn(+1)": "One In lies on a 4-fold site of Zn, with 4 Se at 2.59 Å."}, "primitive_cell_Å": ["2.8333 -2.8333 0.0000", "-2.8333 0.0000 -2.8333", "2.8333 2.8333 0.0000"], "supercell_matrix": [[-3, 0, 3], [-3, 0, -3], [-3, -6, -3]], "nearest_image_Å": 17}, "run_times": ["r²SCAN relaxation in VASP, with core levels and a triplet's single point, 2 runs (215 to 216 atoms): 1,570 to 1,630 s each on 16 vCPUs (Intel Xeon).", "r²SCAN relaxation of the perfect cell in VASP, with core levels (216 atoms): 1,270 s on 16 vCPUs (AMD EPYC).", "r²SCAN single point in VASP, and its Bader charges in critic2, 3 runs (215 to 216 atoms): 962 to 1,994 s each on 16 vCPUs (AMD EPYC, Intel Xeon).", "r²SCAN single points without a core hole and with each, in VASP, from a semilocal warm-up, 4 runs (215 to 216 atoms): 1,303 to 4,012 s each on 16 vCPUs (AMD EPYC, Intel Xeon).", "HSE06 single point without a core hole, in VASP, from a semilocal warm-up, 3 runs (215 to 216 atoms): 4,816 to 6,090 s each on 16 vCPUs (Intel Xeon).", "HSE06 single point with a core hole, in VASP, from a semilocal warm-up, 6 runs (215 to 216 atoms): 4,412 to 7,211 s each on 16 vCPUs (AMD EPYC, Intel Xeon).", "PBEsol single points without a core hole and with each, in VASP, from a semilocal warm-up, 4 runs (215 to 216 atoms): 805 to 2,228 s each on 16 vCPUs (AMD EPYC, Intel Xeon).", "PBEsol single point without a core hole, in VASP, from a semilocal warm-up (216 atoms): 450 s on 16 vCPUs (AMD EPYC)."]}